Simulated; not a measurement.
{"formula": "Y2NiPt3Al4", "space_group": "P-4m2", "property": "relaxed structure and formation energy", "method": {"name": "r²SCAN", "program": "dft", "known_error": "On magnetic metals in our tests, it missed measured formation enthalpies by 0.08 eV per atom and volumes by 2% on average. Its competing phases and elements may have used any of our builds. Put on one zero, their energies agreed within 0.13 meV per atom in nine of ten, but about one magnetic run in fifty ended in another state."}, "notes": ["A learned potential took the relaxation's first steps, and DFT finished it. No distortion of lower symmetry was looked for, except any that an order of spins or orbitals brings, so the crystal may be unstable against one.", "The values with spin–orbit coupling rest on a further run, with no atom moved and the spins started along c. All the others leave it out.", "The hull is built from a list of measured and predicted phases of these elements, in the same method. Most of those were relaxed by a learned potential and then loosely by DFT, which in a few left the potential's cell as it was.", "In our tests the cohesive energies of 22 transition metals missed by 0.4 eV per atom on average, and a compound carries its elements' errors in proportion.", "The states at the Fermi level are averaged over about 0.1 eV.", "A label such as Pt1 counts that element's sites, in the structure's order.", "The formation energy is relative to hcp Y (ferromagnetic in r²SCAN, unlike the real metal; the moments lower that metal by about 40 meV per Y atom), ferromagnetic fcc Ni, fcc Pt and fcc Al.", "Our list of phases has no other structure of this formula, so none was compared."], "caution": "Some of these results are doubtful; see the notes after them.", "structure": {"cell": {"a": 4.123, "c": 10.492}, "sites": [["Y", "2g", 0, 0.5, 0.2454], ["Ni", "1a", 0, 0, 0], ["Pt", "1b", 0.5, 0.5, 0], ["Pt", "2g", 0, 0.5, 0.6395], ["Al", "1c", 0.5, 0.5, 0.5], ["Al", "1d", 0, 0, 0.5], ["Al", "2g", 0, 0.5, 0.8754]], "relaxed_in": "r²SCAN", "before_relaxation": {"source": "a calculated one from the Alexandria database", "space_group": "P-4m2", "cell": {"a": 4.11, "c": 10.742}, "sites": [["Y", "2g", 0, 0.5, 0.2456], ["Ni", "1a", 0, 0, 0], ["Pt", "1b", 0.5, 0.5, 0], ["Pt", "2g", 0, 0.5, 0.64], ["Al", "1c", 0.5, 0.5, 0.5], ["Al", "1d", 0, 0, 0.5], ["Al", "2g", 0, 0.5, 0.8741]]}}, "values": {"formation_energy_eV_per_atom": -1.07, "energy_above_hull_meV_per_atom": 47, "cohesive_energy_eV_per_atom": 5.5, "band_gap_eV": 0.0, "states_at_fermi_level_per_eV_per_atom": 0.64, "unenhanced_sommerfeld_coefficient_mJ_per_K2_per_mol_of_atoms": 1.5, "density_g_per_cm3": 8.66, "volume_Å3_per_atom": 17.83, "magnetic_order": "antiferromagnetic", "kind_of_order_is_decided_in_this_method": false, "net_moment_μB_per_formula_unit": 0.0, "formation_energy_with_spin_orbit_eV_per_atom": -1.063, "band_gap_with_spin_orbit_eV": 0.0, "states_at_fermi_level_with_spin_orbit_per_eV_per_atom": 0.59, "dimensions_of_bonding": 3, "is_polar": false, "nearest_neighbours_Å": {"Ni–Al": 2.44, "Pt–Al": 2.44, "Y–Pt": 3.16}, "neighbours": {"Y": "6 Pt (4 at 3.16 and 2 at 3.30 Å), 8 Al (4 at 3.18 and 4 at 3.37 Å) and 2 Ni at 3.30 Å", "Ni": "4 Al at 2.44 Å, 4 Pt at 2.92 Å and 4 Y at 3.30 Å [distorted cuboctahedron]", "Pt1": "4 Al at 2.44 Å, 4 Ni at 2.92 Å and 4 Y at 3.30 Å [distorted cuboctahedron]", "Pt2": "5 Al (1 at 2.48 and 4 at 2.53 Å) and 4 Y at 3.16 Å", "Al1 and Al2": "4 Pt at 2.53 Å, 4 Al at 2.92 Å and 4 Y at 3.37 Å [distorted cuboctahedron]", "Al3": "2 Ni at 2.44 Å, 3 Pt (2 at 2.44 and 1 at 2.48 Å) and 4 Y at 3.18 Å"}, "lowest_mixture_of_other_formulas": [{"formula": "Y3Pt5Al6", "space_group": "Immm", "share_of_atoms": 0.35, "formation_energy_eV_per_atom": -1.199, "structure_is_from": "our own calculations"}, {"formula": "Y2Pt4Al3", "space_group": "Cmce", "share_of_atoms": 0.225, "formation_energy_eV_per_atom": -1.257, "structure_is_from": "Alexandria"}, {"formula": "YPtAl", "space_group": "Pnma", "share_of_atoms": 0.225, "formation_energy_eV_per_atom": -1.241, "structure_is_from": "the Materials Project"}, {"formula": "NiAl", "space_group": "Pm-3m", "share_of_atoms": 0.2, "formation_energy_eV_per_atom": -0.676, "structure_is_from": "the Materials Project"}], "energy_above_that_mixture_meV_per_atom": 47}, "notes_on_the_results": {"notes": ["In a separate calculation of its elastic constants at 0 K, a strain lowered the structure's energy, so it came out mechanically unstable. These values are for it undistorted.", "The magnetic order is undecided, since the lowest states are too close to rank with confidence. DFT often gives a metal weak moments that the real one lacks, so this one's may not be real."]}, "run_times": {"relaxation_and_ground_state": ["The learned potential PET-OMat, first guess at the structure, which DFT may not use (10 atoms): 10 s on 4 vCPUs (AMD EPYC).", "r²SCAN single point, 7 runs (10 atoms): from 9 s (64 k-points, spin-polarised) to 48 s (486 k-points, spin-polarised) on 4 vCPUs (AMD EPYC), summing to 2.4 min.", "r²SCAN single point, 7 runs (spin-polarised): from 17 s (20 atoms, 100 k-points, light settings) to 42 s (20 atoms, 288 k-points) on 16 vCPUs (AMD EPYC), summing to 3.0 min.", "r²SCAN relaxation, 2 runs (10 atoms, 256 k-points, spin-polarised, 5 steps): 18 to 20 s each on 16 vCPUs (AMD EPYC).", "r²SCAN single point, 2 runs (spin-polarised, light settings): 54 s (20 atoms, 128 k-points) and 3.3 min (40 atoms, 64 k-points) on 16 vCPUs (AMD EPYC).", "r²SCAN single point with band energies (20 atoms, 288 k-points, bands at 77 k-points, spin-polarised): 52 s on 16 vCPUs (AMD EPYC).", "r²SCAN single point with density of states (20 atoms, 50 k-points, 400-point k-mesh for the density of states, spin-polarised): 24 s on 16 vCPUs (AMD EPYC).", "r²SCAN+SOC single point with density of states (20 atoms, 50 k-points, 400-point k-mesh for the density of states): 67 s on 16 vCPUs (AMD EPYC).", "Together these used 2.9 vCPU-hours."]}}